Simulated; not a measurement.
{"material": "amorphous Al₀.₆Zr₀.₄O₁.₄₆N₀.₁₆ on InAs", "family": "amorphous insulators on silicon, germanium and other cubic channels", "design": {"channel": "InAs", "host": "Al", "guest": "Zr", "share": 0.4, "nitrogen": 0.1}, "what": "one periodic stack of amorphous Al₀.₆Zr₀.₄O₁.₄₆N₀.₁₆ and InAs(001), with two interfaces", "formula": "Al39In48Zr26As40N11O106", "method": "A stack is periodic, with two abrupt interfaces on InAs(001), and has no native oxide, interlayer, hydrogen or fixed charge. Both of the channel's faces end in In. The insulator has just enough extra anions to take the electrons of the faces' cut bonds. The insulator was melted and quenched between the faces by the learned potential PET-MAD, with every mass set to 25 u, under restraints that keep the channel whole, its back bonds free of anions, the anions apart and the film unpolarised. Then r²SCAN relaxed it for up to about eight steps at one k-point, with the channel's inner planes held, and lined up the two sides by the potentials at their atoms. The insulator's edges are medians over 6 cells of the glass alone, which PET-MAD quenched and r²SCAN relaxed. They are from PBE0 with 1/ε∞ of exact exchange, in one snapshot of PET-MAD's zero-point and 300 K vibrations. The channel's edges are HSE06's at r²SCAN's lattice, with the valence edge raised as spin–orbit coupling raises r²SCAN's. The code is our DFT code, but for the channel's lattice and spin–orbit shift and the glass's ε∞, which are VASP's.", "check_against_measurements": {"summary": "This method failed its check, against internal photoemission from one group on 12 channels and photoemission from seven groups on silicon. Between channels, a change in the insulator's conduction edge over the channel's valence edge was 0.68 eV off (root mean square), where 0.5 was allowed and predicting no change gives 0.70. A change of insulator was 0.69 eV off for electrons, against 0.64, and 0.87 for holes, against 0.92. Without silica, both were about twice as far off as predicting no change. Against internal photoemission, the conduction edges of insulators other than silica lay 0.5 eV too low on silicon, on average, and 0.5 eV too high on germanium. Barriers for holes were 0.7 eV too high on average, and Al₂O₃'s and HfO₂'s on silicon 0.9 to 2.3 eV too high. Nine of the alloy channels weren't compared, SiGe among them. The channel's gap, which the barrier for electrons subtracts, is unchecked, as are the density, the permittivity and the bonds.", "properties": {}}, "caveats": ["The potential feels no long-range field, and it sets where the ions near the interface end up, and so the interface's dipole. Melting eight pairs again in r²SCAN moved their mean barriers by up to 0.7 eV, and the standard errors leave that out.", "A stack has a gap if r²SCAN gives it over 0.3 eV at its one k-point. The others are averaged in, and the mean is unsound if they are the majority.", "By our own rule, a cell is partly crystallised if its cations' strongest Bragg peak is over half a perfect crystal's. Glassy ones have 0.15 to 0.4 of it, and some lie between.", "The hybrid's gaps of these glasses can miss those of real films by about 2 eV either way. Silica's is 9.9 eV against a measured 8.9 (Afanas'ev and Stesmans, 2000)."], "against_photoemission": "This very pair wasn't compared. In the check's Al₂O₃ on InAs, the insulator's conduction edge over the channel's valence edge is 0.26 eV above one group's measured value, and the barrier for holes is 0.80 eV above what follows from that group's gap of the insulator. Nitrogen moves the valence edge, and this design may miss by another amount.", "this_stack": {"electron_barrier_ev": 2.853, "hole_barrier_ev": 2.667, "r2scan_gap_at_one_k_point_ev": 1.008}, "mean_of_all_stacks": {"electron_barrier_ev": 3.157, "hole_barrier_ev": 2.363, "percent_with_a_gap": 100.0}, "partly_crystallised": false, "strongest_bragg_peak_of_the_cations": 0.207, "mean_atom_of_the_channel_faces": {"bonds_to_insulator_anions": 2.375, "bonds_to_insulator_cations": 0.25, "bonds_along_the_face": 0.0, "share_with_under_four_bonds": 0.0}, "largest_force_left_ev_angstrom": 0.338, "quench_ps": 13.8, "structure_from_learned_potential": {"lattice_angstrom": [[12.219, 0.0, 0.0], [0.0, 12.219, 0.0], [0.0, 0.0, 32.375]], "sites_fractional": [["In", 0.0285, 0.0188, 0.4731], ["In", 0.2232, 0.2336, 0.4679], ["In", 0.0426, 0.5492, 0.4883], ["In", 0.256, 0.7746, 0.4628], ["In", 0.5222, 0.9838, 0.4764], ["In", 0.7632, 0.2369, 0.475], ["In", 0.532, 0.5384, 0.4668], ["In", 0.7479, 0.7265, 0.4674], ["As", 0.1293, 0.4009, 0.4308], ["As", 0.3811, 0.1203, 0.4282], ["As", 0.1264, 0.8931, 0.4194], ["As", 0.381, 0.6333, 0.4197], ["As", 0.6356, 0.3761, 0.4308], ["As", 0.882, 0.122, 0.423], ["As", 0.637, 0.8728, 0.422], ["As", 0.8926, 0.6145, 0.429], ["In", 0.0057, 0.2603, 0.3811], ["In", 0.2611, 0.0122, 0.3749], ["In", 0.9999, 0.7516, 0.3778], ["In", 0.2544, 0.5039, 0.3773], ["In", 0.4997, 0.2513, 0.38], ["In", 0.7545, 0.006, 0.3763], ["In", 0.5057, 0.7561, 0.3752], ["In", 0.7554, 0.4998, 0.3786], ["As", 0.125, 0.125, 0.3302], ["As", 0.375, 0.375, 0.3302], ["As", 0.125, 0.625, 0.3302], ["As", 0.375, 0.875, 0.3302], ["As", 0.625, 0.125, 0.3302], ["As", 0.875, 0.375, 0.3302], ["As", 0.625, 0.625, 0.3302], ["As", 0.875, 0.875, 0.3302], ["In", 0.0, 0.0, 0.2831], ["In", 0.25, 0.25, 0.2831], ["In", 0.0, 0.5, 0.2831], ["In", 0.25, 0.75, 0.2831], ["In", 0.5, 0.0, 0.2831], ["In", 0.75, 0.25, 0.2831], ["In", 0.5, 0.5, 0.2831], ["In", 0.75, 0.75, 0.2831], ["As", 0.125, 0.375, 0.2359], ["As", 0.375, 0.125, 0.2359], ["As", 0.125, 0.875, 0.2359], ["As", 0.375, 0.625, 0.2359], ["As", 0.625, 0.375, 0.2359], ["As", 0.875, 0.125, 0.2359], ["As", 0.625, 0.875, 0.2359], ["As", 0.875, 0.625, 0.2359], ["In", 0.0, 0.25, 0.1887], ["In", 0.25, 0.0, 0.1887], ["In", 0.0, 0.75, 0.1887], ["In", 0.25, 0.5, 0.1887], ["In", 0.5, 0.25, 0.1887], ["In", 0.75, 0.0, 0.1887], ["In", 0.5, 0.75, 0.1887], ["In", 0.75, 0.5, 0.1887], ["As", 0.125, 0.125, 0.1415], ["As", 0.375, 0.375, 0.1415], ["As", 0.125, 0.625, 0.1415], ["As", 0.375, 0.875, 0.1415], ["As", 0.625, 0.125, 0.1415], ["As", 0.875, 0.375, 0.1415], ["As", 0.625, 0.625, 0.1415], ["As", 0.875, 0.875, 0.1415], ["In", 0.0089, 0.9906, 0.0944], ["In", 0.2513, 0.2503, 0.092], ["In", 0.9991, 0.5029, 0.093], ["In", 0.2507, 0.7497, 0.093], ["In", 0.4918, 0.0068, 0.0958], ["In", 0.7514, 0.2501, 0.0956], ["In", 0.4925, 0.5076, 0.0963], ["In", 0.7586, 0.7438, 0.0932], ["As", 0.1169, 0.371, 0.0431], ["As", 0.3664, 0.1161, 0.0424], ["As", 0.1225, 0.8672, 0.0417], ["As", 0.3696, 0.6202, 0.0472], ["As", 0.6174, 0.3752, 0.0534], ["As", 0.8916, 0.1309, 0.0514], ["As", 0.6256, 0.8812, 0.0549], ["As", 0.8865, 0.6273, 0.0403], ["In", 0.0119, 0.227, 0.9938], ["In", 0.2445, 0.9865, 0.9891], ["In", 0.0243, 0.7338, 0.9824], ["In", 0.2138, 0.5124, 0.9954], ["In", 0.5077, 0.2408, 0.005], ["In", 0.7431, 0.0209, 0.0142], ["In", 0.5128, 0.7523, 0.008], ["In", 0.7394, 0.497, 0.0067], ["O", 0.7308, 0.8975, 0.7495], ["O", 0.5733, 0.6603, 0.8375], ["Zr", 0.0527, 0.5738, 0.8944], ["O", 0.4151, 0.0313, 0.5257], ["N", 0.7466, 0.8252, 0.8775], ["Al", 0.805, 0.2552, 0.5904], ["Zr", 0.7208, 0.2437, 0.8259], ["O", 0.5342, 0.4856, 0.7885], ["O", 0.4208, 0.6965, 0.6516], ["Al", 0.3111, 0.3282, 0.7532], ["O", 0.7831, 0.619, 0.9174], ["O", 0.396, 0.8127, 0.4978], ["Zr", 0.4146, 0.5197, 0.6546], ["Al", 0.6528, 0.6559, 0.9403], ["Zr", 0.7203, 0.9203, 0.6885], ["O", 0.6103, 0.9734, 0.6419], ["Al", 0.2412, 0.2644, 0.6749], ["Zr", 0.2599, 0.7439, 0.6558], ["O", 0.0795, 0.3052, 0.9341], ["Zr", 0.7076, 0.2476, 0.9406], ["O", 0.0863, 0.0299, 0.7075], ["O", 0.7412, 0.7104, 0.7987], ["O", 0.342, 0.3505, 0.6491], ["O", 0.5763, 0.2269, 0.6522], ["O", 0.4417, 0.197, 0.8748], ["O", 0.1512, 0.4776, 0.8665], ["Al", 0.4143, 0.1665, 0.816], ["Al", 0.7877, 0.4304, 0.7398], ["Al", 0.6754, 0.6556, 0.7087], ["O", 0.0932, 0.7614, 0.6862], ["Al", 0.2135, 0.506, 0.7085], ["O", 0.704, 0.562, 0.6653], ["Zr", 0.9731, 0.6617, 0.708], ["O", 0.8361, 0.8803, 0.6454], ["Al", 0.6053, 0.1088, 0.6237], ["N", 0.0336, 0.5967, 0.5518], ["O", 0.9305, 0.6371, 0.8509], ["N", 0.1379, 0.2295, 0.6381], ["Al", 0.6516, 0.3584, 0.6544], ["Al", 0.1166, 0.7383, 0.5472], ["N", 0.9504, 0.2443, 0.7216], ["Al", 0.2851, 0.9204, 0.7984], ["O", 0.5673, 0.1247, 0.5714], ["O", 0.8446, 0.0737, 0.6777], ["O", 0.6275, 0.9131, 0.5287], ["O", 0.3769, 0.8521, 0.9802], ["O", 0.7, 0.3285, 0.8803], ["Zr", 0.2112, 0.2015, 0.923], ["O", 0.4916, 0.9761, 0.8928], ["O", 0.1987, 0.7017, 0.5961], ["O", 0.8778, 0.2237, 0.943], ["O", 0.8123, 0.7232, 0.7166], ["Al", 0.5524, 0.3524, 0.7657], ["O", 0.0875, 0.5457, 0.7297], ["O", 0.8029, 0.7548, 0.5323], ["Al", 0.6593, 0.7749, 0.542], ["Al", 0.0223, 0.8314, 0.8047], ["N", 0.0214, 0.0453, 0.5351], ["O", 0.2343, 0.562, 0.6577], ["O", 0.627, 0.783, 0.6793], ["O", 0.4001, 0.6918, 0.8899], ["N", 0.6027, 0.676, 0.5027], ["Al", 0.3957, 0.4539, 0.5566], ["O", 0.0609, 0.1406, 0.8729], ["O", 0.898, 0.4941, 0.7042], ["O", 0.9083, 0.6522, 0.6388], ["Zr", 0.6595, 0.9144, 0.9187], ["O", 0.4763, 0.0907, 0.7714], ["Al", 0.418, 0.4479, 0.8193], ["O", 0.54, 0.2931, 0.943], ["Al", 0.6506, 0.5839, 0.7976], ["Zr", 0.9605, 0.2758, 0.8936], ["N", 0.3055, 0.043, 0.8329], ["N", 0.3462, 0.1472, 0.6838], ["O", 0.1632, 0.6936, 0.8708], ["O", 0.4605, 0.7686, 0.5691], ["O", 0.4456, 0.3101, 0.7302], ["O", 0.4117, 0.93, 0.6152], ["O", 0.0167, 0.4493, 0.6259], ["Zr", 0.3119, 0.7562, 0.9383], ["O", 0.2724, 0.8555, 0.8811], ["O", 0.2914, 0.4105, 0.797], ["O", 0.0729, 0.2867, 0.5612], ["O", 0.7874, 0.1062, 0.7862], ["O", 0.3499, 0.5312, 0.7252], ["O", 0.9134, 0.2479, 0.6256], ["Al", 0.8538, 0.0164, 0.6224], ["Zr", 0.9261, 0.0401, 0.8302], ["O", 0.2169, 0.9867, 0.5931], ["O", 0.7469, 0.1249, 0.6076], ["O", 0.1487, 0.8714, 0.7842], ["Al", 0.4896, 0.5886, 0.8745], ["O", 0.0363, 0.0789, 0.793], ["O", 0.2502, 0.4401, 0.5713], ["O", 0.3223, 0.3067, 0.939], ["O", 0.5496, 0.6756, 0.7419], ["O", 0.4228, 0.3126, 0.554], ["O", 0.156, 0.8259, 0.9462], ["O", 0.0561, 0.2006, 0.4789], ["Zr", 0.2465, 0.2675, 0.5805], ["O", 0.439, 0.4441, 0.8735], ["O", 0.1501, 0.6794, 0.4956], ["Zr", 0.787, 0.1875, 0.7245], ["O", 0.7472, 0.4158, 0.9488], ["O", 0.2339, 0.263, 0.8601], ["Al", 0.4295, 0.162, 0.5528], ["Al", 0.46, 0.6966, 0.5218], ["O", 0.8988, 0.4429, 0.7824], ["Al", 0.3114, 0.031, 0.6347], ["O", 0.2008, 0.8535, 0.5316], ["Al", 0.8239, 0.792, 0.7669], ["O", 0.2556, 0.9111, 0.6667], ["Zr", 0.1652, 0.1474, 0.8208], ["O", 0.7529, 0.3413, 0.6928], ["O", 0.6366, 0.6267, 0.9925], ["Al", 0.9952, 0.1917, 0.5294], ["Zr", 0.7085, 0.0542, 0.5441], ["O", 0.3674, 0.5939, 0.8206], ["O", 0.0189, 0.8282, 0.5759], ["O", 0.0936, 0.3108, 0.8011], ["O", 0.4559, 0.5162, 0.5986], ["Zr", 0.3424, 0.9035, 0.555], ["N", 0.197, 0.3548, 0.7179], ["O", 0.7649, 0.9334, 0.9616], ["O", 0.2874, 0.0492, 0.9269], ["Al", 0.718, 0.4783, 0.897], ["Zr", 0.5348, 0.8144, 0.6266], ["O", 0.4725, 0.3017, 0.808], ["O", 0.5323, 0.4169, 0.673], ["O", 0.3563, 0.1478, 0.601], ["O", 0.3466, 0.7923, 0.8045], ["Zr", 0.3981, 0.6677, 0.7588], ["Al", 0.8529, 0.7222, 0.8882], ["O", 0.8187, 0.9504, 0.5739], ["O", 0.2712, 0.1945, 0.5279], ["Al", 0.6566, 0.7818, 0.8341], ["O", 0.5916, 0.8963, 0.8141], ["O", 0.5916, 0.5516, 0.9102], ["O", 0.5804, 0.7806, 0.9426], ["O", 0.0365, 0.8958, 0.8551], ["O", 0.7353, 0.5093, 0.8395], ["O", 0.4147, 0.5553, 0.518], ["O", 0.6602, 0.0714, 0.7173], ["Zr", 0.8619, 0.786, 0.5914], ["Al", 0.0757, 0.9698, 0.5782], ["Al", 0.3622, 0.0971, 0.7368], ["O", 0.2888, 0.7449, 0.7199], ["Al", 0.0327, 0.3113, 0.6126], ["O", 0.607, 0.1251, 0.8315], ["Zr", 0.1652, 0.8953, 0.7192], ["O", 0.6681, 0.0989, 0.9102], ["Al", 0.1102, 0.8216, 0.8932], ["Al", 0.5487, 0.1037, 0.8814], ["O", 0.7083, 0.5455, 0.748], ["Zr", 0.8427, 0.5025, 0.6455], ["O", 0.076, 0.5765, 0.9567], ["Al", 0.877, 0.5101, 0.8306], ["O", 0.2999, 0.6083, 0.957], ["O", 0.9977, 0.0306, 0.6211], ["Zr", 0.132, 0.5432, 0.5953], ["O", 0.7379, 0.3755, 0.6104], ["Zr", 0.0103, 0.1367, 0.6726], ["Zr", 0.0302, 0.3722, 0.7459], ["O", 0.972, 0.7387, 0.7656], ["O", 0.6662, 0.168, 0.9932], ["O", 0.863, 0.1894, 0.8518], ["N", 0.6989, 0.3123, 0.7681], ["Zr", 0.6323, 0.0181, 0.7789], ["N", 0.8362, 0.216, 0.536], ["O", 0.6506, 0.1071, 0.4895], ["O", 0.9303, 0.4352, 0.875], ["O", 0.2943, 0.1933, 0.7748], ["Al", 0.45, 0.2728, 0.6752], ["Al", 0.1898, 0.3799, 0.833], ["O", 0.9798, 0.7484, 0.9156], ["Al", 0.4363, 0.3223, 0.906], ["O", 0.6732, 0.7651, 0.5958], ["Al", 0.3457, 0.9825, 0.8839], ["Al", 0.306, 0.7132, 0.8484], ["O", 0.3003, 0.9717, 0.7475], ["O", 0.8918, 0.8978, 0.8], ["O", 0.1397, 0.1265, 0.975]]}, "structure_after_r2scan": {"lattice_angstrom": [[12.219, 0.0, 0.0], [0.0, 12.219, 0.0], [0.0, 0.0, 32.375]], "sites_fractional": [["In", 0.0134, 0.0174, 0.4729], ["In", 0.2032, 0.2297, 0.4666], ["In", 0.0294, 0.5408, 0.4841], ["In", 0.2412, 0.7733, 0.4633], ["In", 0.5052, 0.981, 0.4759], ["In", 0.7482, 0.2315, 0.4759], ["In", 0.5185, 0.5316, 0.4666], ["In", 0.7298, 0.7231, 0.4647], ["As", 0.1194, 0.3973, 0.4283], ["As", 0.371, 0.1218, 0.4292], ["As", 0.1181, 0.8956, 0.4192], ["As", 0.3698, 0.6309, 0.4207], ["As", 0.6275, 0.3733, 0.4309], ["As", 0.8691, 0.1203, 0.423], ["As", 0.6246, 0.8733, 0.4217], ["As", 0.8804, 0.6136, 0.4275], ["In", 0.9985, 0.2541, 0.3809], ["In", 0.2583, 0.0091, 0.3753], ["In", 0.9967, 0.7494, 0.3783], ["In", 0.2506, 0.5001, 0.3767], ["In", 0.4948, 0.2471, 0.3802], ["In", 0.748, 0.9999, 0.376], ["In", 0.4987, 0.75, 0.3757], ["In", 0.7494, 0.4956, 0.3783], ["As", 0.125, 0.125, 0.3302], ["As", 0.375, 0.375, 0.3302], ["As", 0.125, 0.625, 0.3302], ["As", 0.375, 0.875, 0.3302], ["As", 0.625, 0.125, 0.3302], ["As", 0.875, 0.375, 0.3302], ["As", 0.625, 0.625, 0.3302], ["As", 0.875, 0.875, 0.3302], ["In", 0.0, 0.0, 0.2831], ["In", 0.25, 0.25, 0.2831], ["In", 0.0, 0.5, 0.2831], ["In", 0.25, 0.75, 0.2831], ["In", 0.5, 0.0, 0.2831], ["In", 0.75, 0.25, 0.2831], ["In", 0.5, 0.5, 0.2831], ["In", 0.75, 0.75, 0.2831], ["As", 0.125, 0.375, 0.2359], ["As", 0.375, 0.125, 0.2359], ["As", 0.125, 0.875, 0.2359], ["As", 0.375, 0.625, 0.2359], ["As", 0.625, 0.375, 0.2359], ["As", 0.875, 0.125, 0.2359], ["As", 0.625, 0.875, 0.2359], ["As", 0.875, 0.625, 0.2359], ["In", 0.0, 0.25, 0.1887], ["In", 0.25, 0.0, 0.1887], ["In", 0.0, 0.75, 0.1887], ["In", 0.25, 0.5, 0.1887], ["In", 0.5, 0.25, 0.1887], ["In", 0.75, 0.0, 0.1887], ["In", 0.5, 0.75, 0.1887], ["In", 0.75, 0.5, 0.1887], ["As", 0.125, 0.125, 0.1415], ["As", 0.375, 0.375, 0.1415], ["As", 0.125, 0.625, 0.1415], ["As", 0.375, 0.875, 0.1415], ["As", 0.625, 0.125, 0.1415], ["As", 0.875, 0.375, 0.1415], ["As", 0.625, 0.625, 0.1415], ["As", 0.875, 0.875, 0.1415], ["In", 0.0116, 0.9866, 0.0931], ["In", 0.2544, 0.2463, 0.0931], ["In", 0.0004, 0.5024, 0.0926], ["In", 0.2545, 0.7449, 0.0915], ["In", 0.4997, 0.9994, 0.0964], ["In", 0.7589, 0.2432, 0.0955], ["In", 0.4924, 0.5098, 0.0963], ["In", 0.7579, 0.7435, 0.0931], ["As", 0.127, 0.3747, 0.045], ["As", 0.3711, 0.1096, 0.0458], ["As", 0.1163, 0.8547, 0.0409], ["As", 0.3651, 0.6073, 0.0453], ["As", 0.6259, 0.3754, 0.0566], ["As", 0.8881, 0.1201, 0.0469], ["As", 0.6261, 0.8743, 0.0518], ["As", 0.8807, 0.619, 0.0388], ["In", 0.0289, 0.2243, 0.0001], ["In", 0.2488, 0.9785, 0.9954], ["In", 0.0172, 0.7024, 0.9805], ["In", 0.2077, 0.4661, 0.9793], ["In", 0.51, 0.2427, 0.0131], ["In", 0.7369, 0.0132, 0.0084], ["In", 0.5034, 0.7428, 0.0092], ["In", 0.7327, 0.4904, 0.003], ["O", 0.6976, 0.8669, 0.7497], ["O", 0.5502, 0.6355, 0.8355], ["Zr", 0.0325, 0.5482, 0.8907], ["O", 0.3972, 0.0271, 0.5258], ["N", 0.7262, 0.8038, 0.8754], ["Al", 0.7847, 0.2455, 0.5922], ["Zr", 0.6807, 0.1996, 0.8343], ["O", 0.5148, 0.4517, 0.7913], ["O", 0.3979, 0.6793, 0.6498], ["Al", 0.2889, 0.299, 0.756], ["O", 0.7573, 0.6018, 0.9147], ["O", 0.3839, 0.8098, 0.4971], ["Zr", 0.391, 0.5011, 0.654], ["Al", 0.6305, 0.6448, 0.9379], ["Zr", 0.7024, 0.8993, 0.688], ["O", 0.5935, 0.9606, 0.644], ["Al", 0.2222, 0.2435, 0.674], ["Zr", 0.2389, 0.7224, 0.6558], ["O", 0.0674, 0.2664, 0.9354], ["Zr", 0.6865, 0.2409, 0.9392], ["O", 0.0686, 0.0163, 0.7066], ["O", 0.7181, 0.6851, 0.7981], ["O", 0.3226, 0.3336, 0.6511], ["O", 0.5621, 0.2172, 0.6555], ["O", 0.3989, 0.1943, 0.9004], ["O", 0.1467, 0.4534, 0.871], ["Al", 0.3949, 0.1262, 0.8083], ["Al", 0.7841, 0.43, 0.7339], ["Al", 0.652, 0.6333, 0.7075], ["O", 0.0657, 0.7397, 0.6881], ["Al", 0.193, 0.4786, 0.709], ["O", 0.6774, 0.5288, 0.665], ["Zr", 0.9597, 0.6374, 0.7152], ["O", 0.8151, 0.8672, 0.6438], ["Al", 0.5895, 0.0987, 0.627], ["N", 0.0226, 0.5811, 0.5477], ["O", 0.9064, 0.6112, 0.8499], ["N", 0.1148, 0.216, 0.6382], ["Al", 0.6343, 0.3732, 0.6582], ["Al", 0.0983, 0.7265, 0.5451], ["N", 0.9228, 0.2285, 0.7238], ["Al", 0.2624, 0.8956, 0.7967], ["O", 0.5498, 0.1143, 0.5747], ["O", 0.8245, 0.0586, 0.6777], ["O", 0.6075, 0.9104, 0.5272], ["O", 0.3636, 0.8441, 0.9808], ["O", 0.6582, 0.3167, 0.8798], ["Zr", 0.2227, 0.1921, 0.929], ["O", 0.4581, 0.9624, 0.8971], ["O", 0.1749, 0.685, 0.5965], ["O", 0.8489, 0.207, 0.9357], ["O", 0.7951, 0.7009, 0.7166], ["Al", 0.5259, 0.3166, 0.7701], ["O", 0.0696, 0.5161, 0.7327], ["O", 0.7829, 0.7529, 0.5285], ["Al", 0.6395, 0.7723, 0.5392], ["Al", 0.0016, 0.8066, 0.8054], ["N", 0.0049, 0.0401, 0.535], ["O", 0.2125, 0.5406, 0.6587], ["O", 0.6097, 0.7605, 0.6771], ["O", 0.3736, 0.6727, 0.8886], ["N", 0.5842, 0.6713, 0.5011], ["Al", 0.3805, 0.4393, 0.5558], ["O", 0.0238, 0.0977, 0.8703], ["O", 0.8783, 0.4906, 0.6974], ["O", 0.8662, 0.6424, 0.623], ["Zr", 0.6327, 0.9009, 0.9123], ["O", 0.4522, 0.0596, 0.7632], ["Al", 0.3909, 0.4225, 0.8206], ["O", 0.5257, 0.3097, 0.9527], ["Al", 0.6295, 0.5544, 0.798], ["Zr", 0.9484, 0.245, 0.8921], ["N", 0.2875, 0.0187, 0.8318], ["N", 0.3228, 0.125, 0.6807], ["O", 0.1349, 0.6709, 0.8633], ["O", 0.4367, 0.7572, 0.5688], ["O", 0.422, 0.283, 0.7321], ["O", 0.3946, 0.9205, 0.6152], ["O", 0.9926, 0.441, 0.6238], ["Zr", 0.2988, 0.7445, 0.9395], ["O", 0.244, 0.8326, 0.8803], ["O", 0.2617, 0.384, 0.799], ["O", 0.0496, 0.2821, 0.5623], ["O", 0.7421, 0.0532, 0.8027], ["O", 0.3266, 0.5072, 0.7266], ["O", 0.892, 0.2387, 0.628], ["Al", 0.8328, 0.0046, 0.6227], ["Zr", 0.8991, 0.0164, 0.8312], ["O", 0.1966, 0.9738, 0.5928], ["O", 0.7289, 0.1151, 0.609], ["O", 0.124, 0.8527, 0.7832], ["Al", 0.4634, 0.5713, 0.8726], ["O", 0.008, 0.0588, 0.7921], ["O", 0.2359, 0.4265, 0.5704], ["O", 0.2953, 0.3394, 0.9459], ["O", 0.5244, 0.6506, 0.739], ["O", 0.4033, 0.2975, 0.5507], ["O", 0.1371, 0.789, 0.9445], ["O", 0.0354, 0.2011, 0.4791], ["Zr", 0.2232, 0.2528, 0.578], ["O", 0.4158, 0.4277, 0.8746], ["O", 0.1252, 0.6784, 0.4912], ["Zr", 0.7537, 0.1771, 0.7241], ["O", 0.7342, 0.4053, 0.9456], ["O", 0.1972, 0.2305, 0.8647], ["Al", 0.4176, 0.1512, 0.5549], ["Al", 0.4415, 0.6885, 0.5207], ["O", 0.8799, 0.431, 0.7781], ["Al", 0.2908, 0.0179, 0.6341], ["O", 0.1899, 0.837, 0.5313], ["Al", 0.7995, 0.7693, 0.7671], ["O", 0.2311, 0.8885, 0.6652], ["Zr", 0.1368, 0.1163, 0.8229], ["O", 0.726, 0.3299, 0.6985], ["O", 0.6274, 0.619, 0.9904], ["Al", 0.9757, 0.1861, 0.5297], ["Zr", 0.6894, 0.0499, 0.5447], ["O", 0.3459, 0.5694, 0.8203], ["O", 0.0013, 0.8187, 0.5724], ["O", 0.0697, 0.2816, 0.8054], ["O", 0.4436, 0.4914, 0.5995], ["Zr", 0.3266, 0.8962, 0.5546], ["N", 0.1764, 0.3268, 0.7192], ["O", 0.7385, 0.9349, 0.9529], ["O", 0.2546, 0.0263, 0.9264], ["Al", 0.69, 0.4644, 0.8957], ["Zr", 0.5144, 0.8007, 0.6254], ["O", 0.4291, 0.272, 0.8097], ["O", 0.5053, 0.4028, 0.6772], ["O", 0.3329, 0.1359, 0.5995], ["O", 0.3213, 0.7674, 0.8036], ["Zr", 0.3743, 0.6443, 0.7582], ["Al", 0.8333, 0.7005, 0.8866], ["O", 0.7992, 0.9465, 0.5727], ["O", 0.2371, 0.1836, 0.5261], ["Al", 0.6341, 0.7557, 0.8334], ["O", 0.5613, 0.8695, 0.8172], ["O", 0.5649, 0.5387, 0.9096], ["O", 0.5578, 0.7694, 0.9397], ["O", 0.009, 0.8685, 0.8553], ["O", 0.7162, 0.4872, 0.839], ["O", 0.4004, 0.545, 0.5187], ["O", 0.6482, 0.0481, 0.7196], ["Zr", 0.8413, 0.7812, 0.5865], ["Al", 0.0555, 0.9608, 0.5776], ["Al", 0.3332, 0.0702, 0.7324], ["O", 0.2649, 0.7217, 0.7196], ["Al", 0.0113, 0.3006, 0.614], ["O", 0.5295, 0.102, 0.8337], ["Zr", 0.1397, 0.877, 0.7176], ["O", 0.637, 0.1024, 0.9018], ["Al", 0.0886, 0.7935, 0.8918], ["Al", 0.4987, 0.0973, 0.8878], ["O", 0.6858, 0.5231, 0.7477], ["Zr", 0.8266, 0.4968, 0.6373], ["O", 0.0622, 0.5437, 0.9518], ["Al", 0.8569, 0.4842, 0.8293], ["O", 0.2877, 0.6012, 0.9609], ["O", 0.9768, 0.0187, 0.6209], ["Zr", 0.1141, 0.5278, 0.5922], ["O", 0.7195, 0.3668, 0.6121], ["Zr", 0.9868, 0.1229, 0.673], ["Zr", 0.0167, 0.3414, 0.7499], ["O", 0.9519, 0.703, 0.7709], ["O", 0.6487, 0.154, 0.9903], ["O", 0.8407, 0.1787, 0.8487], ["N", 0.6614, 0.2537, 0.7745], ["Zr", 0.6024, 0.9865, 0.7795], ["N", 0.8165, 0.2087, 0.5375], ["O", 0.6337, 0.105, 0.4901], ["O", 0.9246, 0.4073, 0.8699], ["O", 0.2672, 0.1606, 0.7726], ["Al", 0.4341, 0.2599, 0.6767], ["Al", 0.1672, 0.3511, 0.8372], ["O", 0.9606, 0.719, 0.9143], ["Al", 0.4206, 0.3332, 0.9171], ["O", 0.6501, 0.7612, 0.5928], ["Al", 0.3148, 0.9593, 0.8841], ["Al", 0.2791, 0.6888, 0.8472], ["O", 0.2778, 0.9438, 0.7455], ["O", 0.8757, 0.8748, 0.7949], ["O", 0.1697, 0.1362, 0.9851]]}, "definitions": "The barrier for holes is the channel's valence edge less the insulator's, and that for electrons is the insulator's conduction edge less the channel's. By our own rule, the glass's valence edge passes over one filled level for every 20 anions, which in oxides usually puts it 0.2 to 0.7 eV under the highest, and with nitrogen can put it further. Its conduction edge passes over up to as many empty levels that are spread over fewer than ten atoms.", "run_times": ["r²SCAN and HSE06 on the channel's crystal in our DFT code (8 atoms): 52 s on 16 vCPUs (AMD EPYC).", "melt, quench and vibrations of the glass with PET-MAD, 6 runs (118 atoms): 1,166 to 4,016 s each on 4 vCPUs (AMD EPYC, Intel Xeon).", "r²SCAN relaxation of the glass in our DFT code, 6 runs (118 atoms): 136 to 766 s each on 16 vCPUs (AMD EPYC, Intel Xeon).", "levels of the glass in our DFT code, once with HSE06 and twice with dielectric-dependent PBE0, 6 runs (118 atoms): 195 to 764 s each on 16 vCPUs (AMD EPYC, Intel Xeon).", "melt and quench of the insulator on the channel with PET-MAD, 10 runs (270 atoms): 1,027 to 1,771 s each on 16 vCPUs (AMD EPYC).", "r²SCAN relaxation of the stack in our DFT code, 10 runs (270 atoms): 375 to 849 s each on 16 vCPUs (AMD EPYC, Intel Xeon)."]}